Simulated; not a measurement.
{"title": "Diffusion of Ta through RhAl, by Al vacancies", "series": ["Guests in RhAl, on the Al site", "Ta in intermetallic compounds, on a host atom's site"], "method": "Plane-wave PAW DFT in our DFT code, in a neutral periodic cell of the ideal crystal, of fixed size, at 0 K, with no zero-point energy or spin–orbit coupling. The learned potential PET-OMat-S 1.0 proposed starting structures, and gives none of the values. r²SCAN relaxed them with quicker settings: a 2×2×2 k-mesh, a smearing of 0.2 eV, coarser grids, larger cores for a host's late metals, and plane waves that fade out around 390 eV. r²SCAN's energies are single points at those structures, on a 8×8×8 mesh (interpolated from a coarser one) with that cutoff at 450 eV and a search for lower electronic and magnetic states, and are extrapolated from a smearing of 0.1 eV to none. PBEsol, RPBE and optB86b-vdW gave single points on the coarse mesh, with spin only where r²SCAN has moments and with those structures stretched to each one's own lattice, and take r²SCAN's correction for the mesh. Tantalum has 13 valence electrons.", "search": "The potential found 9 forms and tried 36 paths between them. r²SCAN then made 10 relaxations, screened the saddles that could matter by single points, and made 3 climbing-image elastic bands, from bent starts. No saddle's vibrations were calculated. The search allows one vacancy, within 5.4 Å of the guest, and at most one host atom on a wrong site, so it leaves out clusters of vacancies. This is diffusion through the perfect lattice, while in a real film grain boundaries are often much faster.", "definitions": "The migration barrier is the highest saddle of the lowest path found on which the guest can travel without end, over the defect's lowest form. The pair has to travel as a whole, so the vacancy must also get round the guest, or leave it and come back. A binding energy is positive where the two attract. The activation energies are the highest saddle over the lone guest on its site, with and without the cost of making the vacancy, and hold at low temperature while few guests are paired. But where a vacancy costs less than the binding energy, most guests on these sites are paired in equilibrium, so the one with equilibrium vacancies counts from the pair, and equals the migration barrier. Clusters aren't allowed for. A guest that prefers another sort of site has to pay that difference too. A removed host atom goes to a reservoir at either of two limits. Each is where the host meets that pure element (face-centred cubic Rh; face-centred cubic Al) or, if that comes first, where the other element's vacancies cost nothing. Each method has its own limits, which are named as in r²SCAN. These are outer bounds, which ignore antisites, the host's other compounds and any that the guest would form. A relaxation volume is by how much the defect would swell a free crystal, and directions are on the conventional cell's three axes.", "known_errors": "Against measurements, the main method's activation energies with equilibrium vacancies, taken at a pure element's chemical potential or midway between the two and not at these records' narrower limits, were 51% off on average (2.25 eV, and at worst 101% too high, for Mo in MoSi₂) for 10 cases in TiC, ZrC, NbC, NiAl, MoSi₂, TiSi₂, CoSi₂ and TiN, and 9 were too high. That misses our mark for the values. The other functionals erred alike. The cell's size and the search's limits explain a part. The rest, which wasn't tested, is probably that real samples are off stoichiometry, and diffuse by clusters of defects or along boundaries. So diffusion in a real film may be many decades faster. The barrier wasn't checked apart from the other terms. In tests, a final mesh 1.6 times as dense moved 9 barriers by 0.01 eV on average (0.4% of their size, and 0.03 eV at most), and 21 vacancies' formation energies by 0.03 eV on average (1.4% of their size, and 0.13 eV at most). Cells of twice the size moved 14 barriers by 0.09 eV on average (3.0% of their size, and 0.39 eV at most), and 12 vacancies' formation energies by 0.07 eV on average (2.3% of their size, and 0.29 eV at most). VASP in our DFT code's place moved 7 barriers by 0.01 eV on average (0.3% of their size, and 0.02 eV at most), and 4 vacancies' formation energies by 0.01 eV on average (0.3% of their size, and 0.02 eV at most). The search can miss a lower path or form. Of 53 routes that a test searched again, twice as hard and with other potentials, 4 ended with a saddle or a resting form over 0.1 eV lower, and 2 with one that much higher, by up to 23% of the barrier. Binding energies are less sure in proportion. The denser mesh moved 7 of them by 0.03 eV on average (9% of their size, and 0.06 eV at most), and the larger cells moved 10 by 0.04 eV (10%, and 0.14 eV at most).", "host": {"name": "RhAl", "structure": "CsCl type", "space_group": "Pm-3m (221)", "r²SCAN lattice constants, Å": [2.979, 2.979, 2.979], "r²SCAN bulk modulus, GPa": 213, "supercell": "108 sites, at least 12.64 Å from their images", "formation energy, eV per atom": {"r²SCAN": -1.16, "PBEsol": -1.09, "RPBE": -1.06, "optB86b-vdW": -1.07}, "r²SCAN mean Bader charges, e": {"Rh": -2.15, "Al": 2.15}, "r²SCAN chemical potentials, in eV from the pure elements'": {"Rh-rich (where Al vacancies cost nothing)": {"Rh": -0.2, "Al": -2.13}, "Al-rich (where Rh vacancies cost nothing)": {"Rh": -1.98, "Al": -0.34}}}, "values": {"migration barrier, eV": {"r²SCAN": 3.48, "PBEsol": 3.38, "RPBE": 3.1, "optB86b-vdW": 3.24}, "vacancy's formation energy, eV": {"against pure Al": {"r²SCAN": 2.13, "PBEsol": 2.22, "RPBE": 1.89, "optB86b-vdW": 2.02}, "Rh-rich (where Al vacancies cost nothing)": {"r²SCAN": 0.0, "PBEsol": 0.05, "RPBE": 0.0, "optB86b-vdW": 0.0}, "Al-rich (where Rh vacancies cost nothing)": {"r²SCAN": 1.78, "PBEsol": 1.98, "RPBE": 1.59, "optB86b-vdW": 1.73}}, "activation energy with equilibrium vacancies, eV": {"Rh-rich (where Al vacancies cost nothing)": {"r²SCAN": 3.48, "PBEsol": 3.38, "RPBE": 3.1, "optB86b-vdW": 3.24}, "Al-rich (where Rh vacancies cost nothing)": {"r²SCAN": 5.02, "PBEsol": 5.14, "RPBE": 4.52, "optB86b-vdW": 4.78}}, "binding energy of the lowest pair, eV": {"r²SCAN": 0.24, "PBEsol": 0.23, "RPBE": 0.17, "optB86b-vdW": 0.19}, "activation energy at a fixed concentration of vacancies, eV": {"r²SCAN": 3.24, "PBEsol": 3.15, "RPBE": 2.93, "optB86b-vdW": 3.05}, "r²SCAN binding energy of a pair 5.16 Å apart, eV": 0.2, "the path's highest hop that moves the guest": {"in which": "the guest moves 2.82 Å", "its top over the lowest pair, eV": {"r²SCAN": 3.48, "PBEsol": 3.38, "RPBE": 3.1, "optB86b-vdW": 3.24}}, "directions": "That barrier is for travel in all three dimensions.", "agreement": "r²SCAN, PBEsol, RPBE and optB86b-vdW put the migration barrier from 3.10 to 3.48 eV, a spread of 11% of r²SCAN's value."}, "rates": {"about": "Each is log₁₀ of a rate in s⁻¹, as ν exp(−E/kT) with that functional's energy. ν is 3.4 THz, the frequency in a sine-shaped well of the limiting hop's r²SCAN height, length and mass. That leaves out the entropy and the number of equivalent hops, which can add two or more decades, and an error of 0.1 eV is 0.75 decades at 400 °C.", "one pair's passages over the highest saddle": {"100 °C": {"r²SCAN": -34.4, "PBEsol": -33.1, "RPBE": -29.4, "optB86b-vdW": -31.2}, "400 °C": {"r²SCAN": -13.5, "PBEsol": -12.8, "RPBE": -10.7, "optB86b-vdW": -11.7}, "800 °C": {"r²SCAN": -3.8, "PBEsol": -3.3, "RPBE": -2.0, "optB86b-vdW": -2.7}}}, "the lowest form, in r²SCAN": {"form": "The guest is on a site of Al, 0.08 Å from its centre. Empty site: Al (2.9 Å from the guest).", "guest's nearest atoms' distances, Å": {"Rh": [2.57, 2.57, 2.57, 2.57, 2.65, 2.65, 2.65, 2.65], "Al": [3.0, 3.0, 3.0, 3.0, 3.07]}, "guest's Bader charge, e": 1.51, "guest's Bader volume, Å³": 12.2, "guest's moment, μB": 0.0, "relaxation volume, Å³": 0.7, "atoms around the guest (x y z from it, Å)": "Rh -1.51 -1.42 1.51; Rh 1.51 -1.42 -1.51; Rh 1.51 -1.42 1.51; Rh -1.51 -1.42 -1.51; Rh -1.50 1.59 1.50; Rh 1.50 1.59 -1.50; Rh -1.50 1.59 -1.50; Rh 1.50 1.59 1.50; Al 0.00 0.07 3.00; Al 0.00 0.07 -3.00; Al -3.00 0.07 0.00; Al 3.00 0.07 0.00; Al 0.00 3.07 0.00"}, "the highest saddle, in r²SCAN": {"on a hop in which": "the guest moves 2.82 Å", "guest's nearest atoms' distances, Å": {"Rh": [2.34, 2.39, 2.41, 2.48]}, "guest's Bader charge, e": 1.52, "guest's Bader volume, Å³": 14.4, "guest's moment, μB": 0.0, "relaxation volume, Å³": 6.4, "atoms around the guest (x y z from it, Å)": "Rh 1.69 0.00 -1.62; Rh -1.92 0.00 -1.42; Rh 1.46 0.00 1.92; Rh -1.74 0.00 1.76; Al -0.15 1.44 -2.77; Al -0.15 -1.44 -2.77; Al 2.82 1.45 0.19; Al 2.82 -1.45 0.19; Rh 1.34 2.90 -1.30; Rh 1.34 -2.90 -1.30; Al -3.15 1.50 0.19; Al -3.15 -1.50 0.19"}, "path": {"about": "Energies here are r²SCAN's with the quicker settings, over form A, which is the lowest with the final ones. These hops can be repeated without end, and each round advances the guest by 2.11 Å along [1 1 0] on average.", "forms": {"A": {"energy, eV": 0.0, "form": "The guest is on a site of Al, 0.08 Å from its centre. Empty site: Al (2.9 Å from the guest)."}, "B": {"energy, eV": 0.06, "form": "The guest is on a site of Al, 0.03 Å from its centre. Empty site: Al (4.2 Å from the guest)."}}, "hops": [{"from": "A", "to": "B", "in which": "an atom of Al moves 2.87 Å", "top, eV": 2.15}, {"from": "B", "to": "A", "in which": "an atom of Al moves 2.87 Å", "top, eV": 2.15}, {"from": "A", "to": "A", "in which": "the guest moves 2.82 Å", "top, eV": 3.46}]}, "run_times": ["r²SCAN relaxation of the perfect supercell, in our DFT code (108 atoms): 87 s on 16 vCPUs (AMD EPYC).", "r²SCAN single points at the full cutoff, on the fine mesh with a search for lower electronic states, and on the coarse mesh, in our DFT code, 6 runs (107 to 108 atoms): 44 to 52 s each on one H100.", "single points in PBEsol, RPBE, optB86b-vdW, in our DFT code, 4 runs (107 to 108 atoms): 9 to 20 s each on one H100.", "relaxations of a reference crystal or molecule in each functional, in our DFT code, 8 runs (1 to 2 atoms): 5 to 16 s each on 8 vCPUs (AMD EPYC).", "a search for forms and paths with the learned potential PET-OMat-S 1.0, which only proposes structures (107 atoms): 341 s on 8 vCPUs (Intel Xeon).", "a stretch of the search for the lowest path, which is many r²SCAN relaxations and elastic bands, in our DFT code (107 atoms): 73 s on one H100.", "a search for single sites' forms with the learned potential PET-OMat-S 1.0, which only proposes structures, 2 runs (107 to 108 atoms): 67 to 154 s each on 4 vCPUs (AMD EPYC, Intel Xeon).", "r²SCAN relaxations of one site, in our DFT code, 2 runs (107 to 108 atoms): 57 to 106 s each on 8 vCPUs (AMD EPYC, AMD EPYC 9755)."]}